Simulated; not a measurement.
{"formula": "MoO3", "space_group": "Pna2_1", "property": "Seebeck coefficient against doping and temperature", "of": {"carriers": "electrons"}, "method": {"name": "Boltzmann equation at a constant relaxation time, on HSE06's bands with spin–orbit coupling, as our own script fitted them to its levels and r²SCAN's", "program": "The DFT code and BoltzTraP2 26.3.1", "known_error": "In our only tests with gaps over 1 eV in r²SCAN, on three oxides and TiCoSb, whose gaps reach 2.2 eV, it fell short of all 14 measured coefficients, typically by a third."}, "notes": ["BoltzTraP2 interpolated the bands from 439 k-points that symmetry leaves distinct, and misses further points near the edges by about 1 meV.", "Each mass is that of one parabolic band with as many electrons and the same conductivity or Seebeck coefficient.", "The values without an axis are for grains of all orientations side by side.", "While one sign of carrier conducts, the coefficient depends on how the relaxation time changes with energy, and not on its length. The second set of values has scattering in proportion to the density of states, which in doped crystals missed measurements by more, nearly always falling short, and sometimes had the wrong sign.", "The highest power factor is sought among the dopings of 10¹⁷ to 10²¹ per cm³ that give the coefficient the carriers' own sign, and leave the Fermi level within 0.5 eV of the gap.", "Doping only moves the Fermi level in the static crystal's bands, which is crude at 10²¹ per cm³. Phonon drag and polarons are left out, and whether the crystal can be so doped or so heated isn't calculated.", "The remaining notes are on the crystal's structure and ground state.", "The gap in r²SCAN is typically 20 to 30% too narrow, by our tests."], "values": {"net_doping_per_cm3": [1e+18, 1e+19, 1e+20, 1e+21], "seebeck_coefficient_microvolt_per_K": {"300 K": [-546, -352, -188, -69], "600 K": [-677, -479, -288, -116], "900 K": [-730, -532, -335, -147]}, "seebeck_coefficient_with_scattering_by_density_of_states_microvolt_per_K": {"300 K": [-451, -257, -89, -61], "600 K": [-585, -388, -207, -97], "900 K": [-666, -468, -278, -125]}, "seebeck_coefficient_by_axis_microvolt_per_K": {"a": {"300 K": [-551, -357, -194, -65], "600 K": [-676, -479, -287, -111], "900 K": [-726, -528, -331, -142]}, "b": {"300 K": [-553, -359, -195, -65], "600 K": [-677, -480, -287, -111], "900 K": [-726, -528, -331, -142]}, "c": {"300 K": [-542, -347, -184, -71], "600 K": [-677, -480, -289, -118], "900 K": [-732, -534, -338, -150]}}, "conductivity_over_relaxation_time_1e18_per_ohm_m_s": {"300 K": [0.041, 0.4, 3.7, 33], "600 K": [0.035, 0.35, 3.5, 33], "900 K": [0.034, 0.34, 3.3, 32]}, "conductivity_over_relaxation_time_by_axis_1e18_per_ohm_m_s": {"a": {"300 K": [0.024, 0.24, 2.3, 20], "600 K": [0.021, 0.21, 2.1, 20], "900 K": [0.02, 0.2, 2.0, 19]}, "b": {"300 K": [0.023, 0.22, 2.1, 19], "600 K": [0.02, 0.2, 2.0, 19], "900 K": [0.019, 0.19, 1.9, 18]}, "c": {"300 K": [0.076, 0.75, 6.8, 61], "600 K": [0.064, 0.64, 6.3, 60], "900 K": [0.062, 0.62, 6.1, 60]}}, "fermi_level_above_the_conduction_band_bottom_eV": {"300 K": [-0.09, -0.03, 0.04, 0.17], "600 K": [-0.26, -0.14, -0.01, 0.17], "900 K": [-0.45, -0.27, -0.09, 0.15]}, "conductivity_mass_in_electron_masses": {"300 K": [0.69, 0.7, 0.76, 0.85], "600 K": [0.8, 0.8, 0.81, 0.86], "900 K": [0.84, 0.84, 0.84, 0.87]}, "seebeck_mass_in_electron_masses": {"300 K": [1.5, 1.5, 1.9, 2.4], "600 K": [2.1, 2.1, 2.2, 2.1], "900 K": [2.1, 2.1, 2.1, 2.0]}, "highest_power_factor_over_relaxation_time_1e10_W_per_m_K2_s": {"300 K": 20, "600 K": 47, "900 K": 71}, "doping_at_that_power_factor_per_cm3": {"300 K": 5e+20, "600 K": 6e+20, "900 K": 8e+20}, "seebeck_coefficient_at_that_power_factor_microvolt_per_K": {"300 K": -114, "600 K": -149, "900 K": -162}, "gap_of_these_bands_eV": 3.07}, "structure": {"cell": {"a": 5.587, "b": 5.423, "c": 7.163}, "sites": [["Mo", "4a", 0.0834, 0.006, 0], ["O", "4a", 0.0083, 0.9309, 0.2479], ["O", "4a", 0.1987, 0.2867, 0.4594], ["O", "4a", 0.2488, 0.271, 0.0362]], "relaxed_in": "r²SCAN", "starting_structure": "a calculated one from the Materials Project"}, "ground_state": {"method": "r²SCAN", "program": "dft", "energy_above_hull_meV_per_atom": 0, "magnetic_order": "none"}, "notes_on_the_results": {"notes": ["The bands are r²SCAN's, corrected by a fit to HSE06's own levels at 38 k-points. Near the edges the fit misses a point that is left out of it by about 2 meV, on average.", "The bands have a gap of 3.07 eV, against a gap of 2.19 eV in r²SCAN with spin–orbit coupling.", "Within 0.3 eV of their bottom, the conduction bands have minima at a point near k = (0.5, 0.5, 0.1) (2 valleys), at Γ (one valley, 0.07 eV higher) and at Γ (one valley, 0.18 eV higher). Here k is in the reciprocal axes of the conventional cell. Valleys with a barrier of under 15 meV between them count as one.", "The remaining notes are on the crystal's structure and ground state.", "The crystal's relaxation began in space group Pc with 16 atoms in the primitive cell, and ended within 0.03 Å of the higher symmetry of space group Pna2_1."]}, "run_times": {"this_property": ["r²SCAN+SOC single point with band energies, 7 runs (16 atoms, 48 k-points): from 13 s (bands at 8 k-points) to 66 s (bands at 45 k-points) on 16 vCPUs, summing to 4.4 min.", "Gaussian-process model of a hybrid's correction to the bands, 3 runs: 3 to 4 s each on 4 vCPUs (AMD EPYC), summing to 11 s.", "HSE06+SOC single point with band energies, 2 runs (16 atoms, 3×3×3 k-mesh, light settings): 3.4 min (bands at 18 k-points) and 3.5 min (bands at 12 k-points) on 16 vCPUs (AMD EPYC).", "BoltzTraP2, band interpolation and Boltzmann transport (16 atoms, 32 bands, 439 irreducible k-points): 24 s on 4 vCPUs (AMD EPYC).", "BoltzTraP2, band interpolation and search for valleys (16 atoms, 32 bands, 439 irreducible k-points): 17 s on 4 vCPUs (AMD EPYC).", "Together these used 3.1 vCPU-hours."]}}